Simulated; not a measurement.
{"series": "Core levels after a step on α-cristobalite SiO₂(101) with 4.9 single silanols per nm²: first GaMe₃ binds at O–H and loses Me as CH₄; and in this step HY replaces the grafted group's Me with Y, releasing CH₄", "what_changes": "the molecule HY", "about": "These values are gathered from the members' own records, and the series may have further members that aren't given here. A pair of members is compared in the methods that have both. The methods disagree on it if two put it in opposite orders, each by more than any stated margin, and it's otherwise too close to tell if one is within that margin. Signs are counted likewise. A percentage is null where the mean size is within the margin. Agreement between methods doesn't show that they're right.", "quantities": [{"quantity": "Ga 2p3/2 binding energy from the clean face's vacuum level, in eV", "methods_and_checks": ["Plane-wave PAW DFT in VASP 6.6.1, as the difference of total energies with and without a core hole, corrected on a surface for the hole's periodic images. Each functional takes the same structure, which r²SCAN+rVV10 in our DFT code relaxed, mostly from a learned potential's proposal. Each element's binding energies are tied to one measured line, so the functionals' agreement on their size shows little, and it's their changes between members that test them. The runs have a frozen core, and on our test molecules r²SCAN's 2p shifts of Al, Si, P and S were on average 6 to 7% larger than all-electron PySCF's, by up to 0.6 eV, and some metals' were off by as large a share or more. A small shift whose initial- and final-state parts nearly cancel can be off by a larger one. A member with unlike atoms of an element gives the sort that its note names. Unless the quantity names an element, that atom can be of another element from one member to the next, as the one that binds comes first. Outside metals each face has its own zero, its vacuum level, so a change of binding energy between faces includes that of their potentials, and spectra wouldn't show it as it stands. Members can differ in their site and coverage, and their own records have the known errors."], "members": [{"member": "H₂O", "note": "2p3/2 of Ga in CH4GaO, bonded to O and C, and to 2 O of the surface; its sort is unchecked against measurements", "r²SCAN": 1123.65, "HSE06": 1123.73, "PBEsol": 1123.49}, {"member": "NH₃", "note": "2p3/2 of Ga in CH5GaN, bonded to N and C, and to 2 O of the surface; its sort is unchecked against measurements", "r²SCAN": 1123.68, "HSE06": 1123.74, "PBEsol": 1123.52}], "agreement": {"margin": 0.1, "all methods": {"on_each_member's_sign": {"agree": 2, "disagree": 0}, "on_each_pair's_order": {"agree": 0, "disagree": 0, "too_close_to_tell": 1}}, "HSE06 against r²SCAN": {"on_each_member's_sign": {"agree": 2, "disagree": 0}, "on_each_pair's_order": {"agree": 0, "disagree": 0, "too_close_to_tell": 1}, "mean_difference": 0.07, "mean_absolute_difference_as_percent_of_the_mean_size": 0.0, "mean_absolute_difference_in_changes_between_members_as_percent_of_their_mean_size": null}, "PBEsol against r²SCAN": {"on_each_member's_sign": {"agree": 2, "disagree": 0}, "on_each_pair's_order": {"agree": 0, "disagree": 0, "too_close_to_tell": 1}, "mean_difference": -0.16, "mean_absolute_difference_as_percent_of_the_mean_size": 0.0, "mean_absolute_difference_in_changes_between_members_as_percent_of_their_mean_size": null}}}, {"quantity": "C 1s binding energy from the clean face's vacuum level, in eV", "methods_and_checks": ["Plane-wave PAW DFT in VASP 6.6.1, as the difference of total energies with and without a core hole, corrected on a surface for the hole's periodic images. Each functional takes the same structure, which r²SCAN+rVV10 in our DFT code relaxed, mostly from a learned potential's proposal. Each element's binding energies are tied to one measured line, so the functionals' agreement on their size shows little, and it's their changes between members that test them. The runs have a frozen core, and on our test molecules r²SCAN's 2p shifts of Al, Si, P and S were on average 6 to 7% larger than all-electron PySCF's, by up to 0.6 eV, and some metals' were off by as large a share or more. A small shift whose initial- and final-state parts nearly cancel can be off by a larger one. A member with unlike atoms of an element gives the sort that its note names. Unless the quantity names an element, that atom can be of another element from one member to the next, as the one that binds comes first. Outside metals each face has its own zero, its vacuum level, so a change of binding energy between faces includes that of their potentials, and spectra wouldn't show it as it stands. Members can differ in their site and coverage, and their own records have the known errors."], "members": [{"member": "H₂O", "note": "1s of C in CH4GaO, bonded to 3 H and Ga; its sort is unchecked against measurements", "r²SCAN": 290.01, "HSE06": 290.04, "PBEsol": 290.08}, {"member": "NH₃", "note": "1s of C in CH5GaN, bonded to 3 H and Ga; its sort is unchecked against measurements", "r²SCAN": 289.99, "HSE06": 290.01, "PBEsol": 290.06}], "agreement": {"margin": 0.1, "all methods": {"on_each_member's_sign": {"agree": 2, "disagree": 0}, "on_each_pair's_order": {"agree": 0, "disagree": 0, "too_close_to_tell": 1}}, "HSE06 against r²SCAN": {"on_each_member's_sign": {"agree": 2, "disagree": 0}, "on_each_pair's_order": {"agree": 0, "disagree": 0, "too_close_to_tell": 1}, "mean_difference": 0.025, "mean_absolute_difference_as_percent_of_the_mean_size": 0.0, "mean_absolute_difference_in_changes_between_members_as_percent_of_their_mean_size": null}, "PBEsol against r²SCAN": {"on_each_member's_sign": {"agree": 2, "disagree": 0}, "on_each_pair's_order": {"agree": 0, "disagree": 0, "too_close_to_tell": 1}, "mean_difference": 0.07, "mean_absolute_difference_as_percent_of_the_mean_size": 0.0, "mean_absolute_difference_in_changes_between_members_as_percent_of_their_mean_size": null}}}, {"quantity": "shift from the substrate's own line, of a surface atom that the species has changed, in eV", "methods_and_checks": ["Plane-wave PAW DFT in VASP 6.6.1, as the difference of total energies with and without a core hole, corrected on a surface for the hole's periodic images. Each functional takes the same structure, which r²SCAN+rVV10 in our DFT code relaxed, mostly from a learned potential's proposal. Each element's binding energies are tied to one measured line, so the functionals' agreement on their size shows little, and it's their changes between members that test them. The runs have a frozen core, and on our test molecules r²SCAN's 2p shifts of Al, Si, P and S were on average 6 to 7% larger than all-electron PySCF's, by up to 0.6 eV, and some metals' were off by as large a share or more. A small shift whose initial- and final-state parts nearly cancel can be off by a larger one. A member with unlike atoms of an element gives the sort that its note names. Unless the quantity names an element, that atom can be of another element from one member to the next, as the one that binds comes first. Outside metals each face has its own zero, its vacuum level, so a change of binding energy between faces includes that of their potentials, and spectra wouldn't show it as it stands. Members can differ in their site and coverage, and their own records have the known errors."], "members": [{"member": "H₂O", "note": "1s of surface O bonded to Si, and to Ga of the species; its sort is unchecked against measurements", "r²SCAN": -1.27, "HSE06": -1.28, "PBEsol": -1.19}, {"member": "NH₃", "note": "1s of surface O bonded to Si, and to Ga of the species; its sort is unchecked against measurements", "r²SCAN": -1.06, "HSE06": -1.07, "PBEsol": -0.97}], "agreement": {"margin": 0.1, "all methods": {"on_each_member's_sign": {"agree": 2, "disagree": 0}, "on_each_pair's_order": {"agree": 1, "disagree": 0}}, "HSE06 against r²SCAN": {"on_each_member's_sign": {"agree": 2, "disagree": 0}, "on_each_pair's_order": {"agree": 1, "disagree": 0}, "mean_difference": -0.01, "mean_absolute_difference_as_percent_of_the_mean_size": 0.9, "mean_absolute_difference_in_changes_between_members_as_percent_of_their_mean_size": 0.0}, "PBEsol against r²SCAN": {"on_each_member's_sign": {"agree": 2, "disagree": 0}, "on_each_pair's_order": {"agree": 1, "disagree": 0}, "mean_difference": 0.085, "mean_absolute_difference_as_percent_of_the_mean_size": 7.3, "mean_absolute_difference_in_changes_between_members_as_percent_of_their_mean_size": 4.8}}}]}